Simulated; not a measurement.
{"step": "CH3CHCHC* → CH2CHCHC* + H*", "face": "RuAl(100)", "about": "Part of a network of reactions for the thermal atomic layer deposition of RuAl on itself. The slab was cut from the crystal at rev-vdW-DF2's lattice (a = 2.993 Å), and is 8.8 Å thick, with its lowest 57% of atoms held and Al outermost. In rev-vdW-DF2 it had the lowest surface energy of 8 endings of 5 low-index faces that aren't polar, each in its smallest cell, at chemical potentials midway between those of the film's equilibria with its two neighbouring solids. In rev-vdW-DF2's tests of this slab with Cl, CO and an adatom, a finer k-mesh than the energies' moved an energy of adsorption by up to 0.02 eV (0.9%), a wider cell (where the site was the same) by 0.02 eV (0.9%), and more held layers by 0.02 eV (1.2%), where the percentages are of those energies' mean size.", "method": "Plane-wave PAW DFT in our DFT code. rev-vdW-DF2 made the structures and vibrations, from starts that learned potentials proposed, and r²SCAN+rVV10, optB88-vdW and RPBE are single points on those structures. optB88-vdW is close kin to rev-vdW-DF2, so their agreement shows little, and RPBE has no dispersion, so it binds large fragments too weakly. A star marks what is adsorbed. Each fragment is alone in its cell on a clean face, where a film that grows is crowded and rough. Energies are electronic, with no zero-point energy unless they say so. The slab is Al48Ru36, with its lowest 48 atoms held, in a cell of 1.07 nm² by 25 Å, with a dipole correction. Its k-mesh is 2×2 shifted for structures and 3×3 for energies, which are extrapolated from a Gaussian smearing of 0.2 eV. Each energy had a search for lower electronic states. rev-vdW-DF2's also tested for a magnet, and the other methods have spin only where it found one. Wavenumbers are with the slab held still, so by the reduced mass the stretch of a bond to one of its atoms is too low, by up to about half where that atom is much the lighter. Reactants and products are each at their lowest found, and apart, from runs that aren't among those timed here. Atoms count as bonded within 1.22 times the sum of their covalent radii plus 0.1 Å, and hollows of different stacking aren't told apart.", "search": "The learned potential PET-MAD began 18 scans and 40 guesses with the bonds half made, and refined the lowest, which it also tried at 24 other places. Another learned potential climbed from 32 copies of the lowest tops. DFT tried 4 of the lowest paths, and a lower one may exist. Moves between sites and conformers are taken to be faster than the step. One calculator jumped between all these structures, which is the likely cause of any warning on its trajectory's energy.", "known_errors": ["Against 15 barriers of small molecules on Ru, Rh, Ir and NiAl, derived from measurements (three are those of functionals that match molecular beams, one of them RPBE), the mean absolute error was 0.41 eV (46% of the mean size) in rev-vdW-DF2, 0.50 (55%) in r²SCAN+rVV10, 0.35 (39%) in optB88-vdW and 0.16 (18%) in RPBE. On average rev-vdW-DF2 put the 7 from the gas 0.56 eV (77%) too low, the 5 splittings on the surface 0.29 eV (31%) too low and the 3 recombinations 0.28 eV (22%) too high. In rev-vdW-DF2, 29 differences between them of over 0.2 eV (0.87 on average) were 58% off, and 86% had the right sign. So rev-vdW-DF2 missed our pass mark (0.2 eV and 25%, with differences under 50% off and 85% right in sign). RPBE met it. Trends between faces are barely tested. No measured case had a halogen, a precursor or a large ligand, or was on Mo or a silicide.", "A random 162 steps were searched again on PET-MAD alone, about three times as hard and from another seed. In rev-vdW-DF2 its top was over 0.1 eV lower (about 14% of a typical barrier) in 24, and that much higher in 11. Only 10 of the lower ones were converged saddles that lead to the products, and those were at most 0.5 eV lower.", "As a test of the program alone, VASP made r²SCAN+rVV10 single points on the same structures for 1099 steps of smaller fragments without spin. Its barriers differed from our DFT code's by a mean 0.004 eV (0.6% of their mean size), and by at most 0.03."], "outcome": "The top is a saddle that was converged on DFT's forces, with a negative curvature along its mode. DFT relaxations from its two sides gave the structures before and after it. Those could stop at 0.05 eV/Å, so either may be a shelf and no true minimum.", "top_above_the_reactants_eV": {"rev-vdW-DF2": 1.27, "r²SCAN+rVV10": 1.4, "optB88-vdW": 1.26, "RPBE": 1.34, "range": "0.14 eV, 11% of their mean size (0.14 eV without RPBE)"}, "reaction_energy_eV": {"rev-vdW-DF2": 0.32, "r²SCAN+rVV10": 0.56, "optB88-vdW": 0.24, "RPBE": 0.34, "range": "0.32 eV, 88% of their mean size (0.32 eV without RPBE)", "signs": "agree"}, "rates": {"about": "By transition-state theory, at kT/h over the highest in free energy of the top and the two sides, with no tunnelling, diffusion or count of equivalent paths. Where two fragments meet, a constant is per site, and is to be multiplied by both coverages. The adsorbate's atoms vibrate harmonically on a rigid slab, with imaginary modes and those under 50 cm⁻¹ raised to that, which understates the entropy of what is loosely bound.", "°C": [200, 300, 400], "forward": {"rev-vdW-DF2_zero_point_change_to_the_top_eV": -0.16, "rev-vdW-DF2_prefactor_over_the_top_at_300_°C_per_s": "3.4e+12", "log10_rate_constant_per_s": {"rev-vdW-DF2": [0.6, 2.8, 4.3], "r²SCAN+rVV10": [-0.7, 1.6, 3.3], "optB88-vdW": [0.7, 2.8, 4.3], "RPBE": [-0.2, 2.1, 3.7], "range": [1.4, 1.2, 1.0], "range_without_RPBE": [1.4, 1.2, 1.0]}}, "backward": {"rev-vdW-DF2_zero_point_change_to_the_top_eV": -0.04, "rev-vdW-DF2_prefactor_over_the_top_at_300_°C_per_s": "1.3e+13", "log10_rate_constant_per_s": {"rev-vdW-DF2": [3.4, 5.1, 6.4], "r²SCAN+rVV10": [4.6, 6.1, 7.2], "optB88-vdW": [2.6, 4.5, 5.8], "RPBE": [2.8, 4.6, 5.9], "range": [2.0, 1.6, 1.4], "range_without_RPBE": [2.0, 1.6, 1.4]}}}, "in_rev-vdW-DF2": {"apart": {"CH3CHCHC*": "C to 3 Al and 1 Ru; C to 1 Al", "CH2CHCHC*": "C to 2 Al and 1 Ru; C to 1 Al (×2)", "H*": "H to 1 Al"}, "along_the_path": {"before": {"eV_against_the_top_on_the_structures_mesh": -1.27, "parting_C6–H9_Å": 1.1, "bonded": "C to 3 Al and 1 Ru; C to 1 Al"}, "top": {"eV_against_the_top_on_the_structures_mesh": 0.0, "parting_C6–H9_Å": 1.98, "bonded": "C to 2 Al and 1 Ru; C to 1 Al; H to 1 Al"}, "after": {"eV_against_the_top_on_the_structures_mesh": -0.07, "parting_C6–H9_Å": 3.01, "bonded": "C to 3 Al and 1 Ru; H to 1 Al"}}, "at_the_top": {"bonds_to_the_slab_Å": {"C1–Al(s)": [1.94, 2.19], "C1–Ru(s)": [2.21], "C4–Al(s)": [2.25], "H9–Al(s)": [1.68]}, "own_bonds_Å": {"C1–C2": 1.39, "C2–H3": 1.1, "C2–C4": 1.49, "C4–H5": 1.11, "C4–C6": 1.38, "C6–H7": 1.09, "C6–H8": 1.09}, "bader_charge_e": -2.27, "bader_charges_e": {"C1": -1.26, "C2": -0.13, "H3": 0.02, "C4": -0.34, "H5": 0.01, "C6": -0.02, "H7": 0.05, "H8": 0.04, "H9": -0.63}, "work_function_eV": {"clean": 3.36, "with_it": 3.44}, "d_band_centre_of_the_bonded_atoms_when_clean_eV": -1.24, "largest_move_of_a_slab_atom_Å": 0.21, "wavenumbers_cm-1": "335i 97 152 239 262 305 336 390 422 487 646 680 775 839 879 913 1088 1217 1226 1343 1401 1449 1531 2883 2941 3058 3148", "structure_Å": "C1 0.00 0.00 0.98; C2 0.68 0.46 2.10; H3 0.11 0.70 3.01; C4 2.16 0.44 2.25; H5 2.60 -0.57 2.14; C6 2.92 1.34 2.97; H7 3.91 1.07 3.32; H8 2.48 2.24 3.39; H9 3.96 2.60 1.86; Ru(s) 0.51 -0.12 -1.17; Al(s) 0.11 1.99 0.07; Al(s) -1.67 -0.52 0.15; Al(s) 2.63 0.35 0.05; Al(s) 4.21 2.79 0.21"}}, "run_times": ["a search for a fragment's poses with the learned potential PET-MAD (93 atoms): 719 s on 16 vCPUs (AMD EPYC).", "a search for a step's saddles with the learned potential PET-MAD (93 atoms): 1,036 s on 16 vCPUs (AMD EPYC).", "rev-vdW-DF2 search for a saddle and its ends in our DFT code, with the learned potential PET-MAD choosing the steps, 2 runs (93 atoms): 450 to 754 s each on 16 vCPUs (AMD EPYC).", "rev-vdW-DF2 relaxation of a slab in our DFT code (84 atoms): 28 s on 16 vCPUs (AMD EPYC).", "rev-vdW-DF2 single point on a slab in our DFT code, with a search for lower electronic states, 3 runs (84 to 93 atoms): 19 to 271 s each on 16 vCPUs (AMD EPYC).", "r²SCAN+rVV10 single point on a slab in our DFT code, with a search for lower electronic states, 2 runs (84 to 93 atoms): 89 to 143 s each on 16 vCPUs (AMD EPYC).", "optB88-vdW single point on a slab in our DFT code, with a search for lower electronic states, 2 runs (84 to 93 atoms): 42 to 58 s each on 16 vCPUs (AMD EPYC).", "RPBE single point on a slab in our DFT code, with a search for lower electronic states, 2 runs (84 to 93 atoms): 21 to 49 s each on 16 vCPUs (AMD EPYC).", "searches for saddles and their ends with a learned potential, and not DFT (93 atoms): 15 s on one shared H100.", "rev-vdW-DF2 force constants of an adsorbate by finite differences in our DFT code, 2 runs (93 atoms): 264 to 423 s each on 16 vCPUs (AMD EPYC)."]}